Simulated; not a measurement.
{"film": "Mo5Si3", "face": "Mo₅Si₃(110)", "precursor": "MoBr4", "co_reactants": ["SiCl4", "H2"], "about": "A calculated cycle of thermal atomic layer deposition (ALD), in growth on one face of the film itself, so it says nothing of nucleation on another material. Its values are calculated, and use a measurement only where they say so. The precursor and the process may never have been tried, and volatility wasn't calculated. * marks an adsorbed species, (g) a gas and (s) a solid. Formulas show which atoms are joined, and no multiple bonds.", "caveat": "In rev-vdW-DF2's tests of this slab with Cl, CO and an adatom, a finer k-mesh than the energies' moved an energy of adsorption by up to 0.01 eV (0.7%), a wider cell (where the site was the same) by 0.010 eV (0.5%), and more held layers by 0.11 eV (5.8%), where the percentages are of those energies' mean size.", "series": ["Thermal ALD on Mo₅Si₃(110) with SiCl4 and then H2, in which the metal's precursor changes", "Thermal ALD on Mo₅Si₃(110) from MoBr4, in which the co-reactant changes", "Thermal ALD from MoBr4 and SiCl4 and then H2, in which the film or its face changes"], "conditions": "MoBr4 at 10 Pa for 2 s, then SiCl4 at 100 Pa for 10 s, then H2 at 100 Pa for 10 s, each followed by 5 s in vacuum.", "method": {"slab": "The slab was cut from the crystal at rev-vdW-DF2's lattice (a = 9.661, c = 4.905 Å), and is 6.8 Å thick, with its lowest 39% of atoms held and Si outermost. In rev-vdW-DF2 it had the lowest surface energy of 18 endings of 3 low-index faces that aren't polar, each in its smallest cell, at chemical potentials midway between those of the film's equilibria with its two neighbouring solids.", "dft": "Plane-wave PAW DFT in our DFT code. Each adsorbed fragment and each step was calculated alone on a slab about 11 to 14 Å wide. Learned potentials proposed poses and paths, and rev-vdW-DF2 gave the structures and the adsorbates' harmonic vibrations. r²SCAN+rVV10, optB88-vdW and RPBE are single points on those. optB88-vdW is close kin to rev-vdW-DF2, so their agreement shows little. RPBE has no dispersion, and can leave a molecule unbound on those structures, which acts as a false barrier to its landing, so its kinetics means little for bulky precursors.", "network": "The steps were listed by rule: the loss of each ligand, the scissions of small fragments, chosen transfers of H and of ligands, and the ways to volatile products. A step outside that list may be faster. A metal complex or silane that any of our cycles doses is taken only in the pose in which it lands, even where a step makes it on the face. Some have a form that is lower by 0.2 to about 2 eV, so such a step can be far too slow.", "rates": "Harmonic transition-state theory, on the adsorbates' own modes less a saddle's lowest, with those under 50 cm⁻¹ raised to that, and ideal gases with their full entropy. There's no tunnelling, and equivalent paths count once. Diffusion and a molecule's landing in its adsorbed state are assumed to have no barrier. An atom joins or leaves a solid, with no barrier, as a bare adatom. On a flat face a lone one usually lies well above the solid, so the last ligand may leave more easily at a real step or island. A metal atom can also do so with one of the face's O, as at a kink, and in a further run with one halogen. Either can give etching, which may or may not be real. Where DFT's layers of a compound film's own elements, or of Al or Zn, gather into islands, atoms also pass straight between those and the solids, which can speed etching as well as growth, though a step's values are a lone adatom's. Other atoms first have to leave theirs.", "simulation": "Our own mean-field rate equations, with 15 sites a nm² and nothing fitted to measurements, ran from the clean face for up to 100 cycles. Residues can go on building up for thousands, so even a growth that isn't marked as still changing may later fall, or stop. By-products never return, one with a metal, Si or B but no C or H leaves no faster than its vapour pressure in that functional allows (where it isn't also a reactant, and the calculated solids and 100 Pa of O2 can make it up; RPBE's is often many powers of ten above the others', and can give false etching), and the face keeps its structure. In a cycle, residues stay on top and block the face, and a solid that their chemical potentials favour is only noted. The precursor was also run by itself, on the steps that all its cycles on this face share, and once more with its metal's carbides, nitrides, oxides and phosphides free to grow and one atomic layer of the film within reach. Any carbon of its own can also become graphite, with no barrier, in a third such run, and in no other. In those three its own O, and its N except on a nitride, are crowded as its other fragments are. No other solid has a surface of its own, so the model can miss the growth of an oxide that ends a real window. The cycles ended sooner only where they repeated exactly, or were very slow to integrate. Any others are marked as still changing if their deposit varied by over 5% plus 0.005 atoms a nm² in the last 30, unless they swing. A swing's mean can depend on the time steps. The metal and each calculated compound of the film's two elements can grow, with no barrier to nucleation or to mixing, though a bare metal atom reaches a compound only through its pure solid, and one atomic layer of the earlier film can react in each cycle, or in the whole of a reactant's run by itself. Many windows rest on that depth. Si or B that nothing takes up stays adsorbed, so its dose limits itself by assumption. Bare foreign adatoms that are under 1e-20 a site name no solid, unless the face also holds islands of them, or bare carbon chains.", "crowding": "A fragment's binding weakens as in DFT's layers of it, or of one with the same two or more atoms other than H, and steeply beyond the densest, which a small cell can make too sharp for a large ligand. Any other, and NH3, is raised by the layer's spreading pressure times its van der Waals footprint, and if it's volatile by at most its binding. Any attraction in DFT's layers is left out, unless single atoms gather into islands. A gas with a calculated vapour pressure counts as volatile above 1e-4 Pa, a sharp switch that can itself start or stop the growth. Only this cycle's own layers lend their curves, so another cycle on this face may crowd the same fragment differently. A molecule that may lie on top of the layer takes almost no room, so one that evaporates slowly can pile up past a layer. A metal complex's saddle is raised as its reactants are, and any other by the mean of its two sides. There are no hydrogen bonds between unlike species, so NH3 and H2O are hindered too much. In 5678 of our rev-vdW-DF2 calculations of a fragment or a saddle in a layer of another, made after this rule was chosen, the mean rise was 0.52 eV, and 0.80 eV by this rule, whose mean error was 0.50 eV (77% of the rises' mean size). 40% of those layers were of O, CO, Cl or F, and 75% on pure metals. A full layer can jam, since a step's products need their whole size in it, which can give a false lack of growth. Growth can be very sensitive to those sizes: making one residue 7% smaller cut one cycle's a hundredfold, and giving fragments that differ only in H their own sizes, in place of one, moved some onsets by over 200 K, in several functionals alike. The model also assumes that H crowds only H, that bare metal atoms crowd only each other, that a co-reactant's own O, N, halogen, Si, B, Al or Zn species crowd only each other (but for O beside a halide or oxide precursor), and that all the rest crowd each other. In DFT's layers those groups do crowd each other. The assumption stands in for a real layer's defects and for reactions on top of it, so the groups' amounts can add up to more than a real face holds. One further run has a single group."}, "checks_against_measurements": ["This model missed our pass mark against published processes (70% of each outcome right, and temperatures within 50 K, better than guessing their median and 75% in order). So did an earlier version, whose cases guided its changes. It ran at its own doses, on flat faces, and is fitted to no case, but wasn't built blind to any. Growth counted, self-limited or not, at any temperature that the paper tried, unless one foreign solid stayed favoured. The figures are rev-vdW-DF2's. Its new cases are too few for a pass. Of 6 processes that grew the metal, it grew it in 3, but all of those are just old cases with one more dose. In 6 that grew an oxide or a nitride, it grew no metal, but nothing else either. For 7 precursors, its temperatures of decomposition were a mean 219 K from the published ones (42% of the absolute temperature; +162 K with its sign), or 120 K (23%; +40 K) if their carbon can become graphite, against 85 K for guessing their median. Many of the published ones are only upper bounds, and one is disputed. On the old cases, which are no test of the changes, it grew the metal in 19 of the 24 that did (RPBE in 4, and rev-vdW-DF2 in 2 if every adsorbate crowds every other), and wrongly in 3 of the 11 that didn't. It was off by 78 K (16%; +58 K) in 18 lowest reported temperatures of growth, against 47 K for guessing, and by 267 K (50%; +255 K) in 8 of decomposition, or 126 K (24%; +37 K) with graphite, against 86 K. Temperatures outside 50 to 650 °C count as those ends, and without graphite 9 of the 15 precursors didn't decompose below 650 °C. Most of the processes that grew the metal burn the ligands of Ru, Rh or Ir, and none confirms the model's growth from a chloride, or of a silicide or an aluminide.", "The model also missed our pass mark on published processes for Co, Cu, Ni, Pt, W and four nitrides, with no silicide or aluminide among them. They were listed beforehand, but the model was then changed after runs on closely related cycles, and a few weren't calculated. In rev-vdW-DF2 it grew the metal in 13 of 15 that did (7 if every adsorbate crowds every other, and 4 in RPBE), though two of those were only a Cu precursor's own decomposition. The count stayed at 13 until more of nitrogen's steps were added, which made it 14, but that came after these results had been seen, so the gain is no test. It grew the metal in just 2 of 12 more that had been set aside as poorer tests. It grew a conducting nitride in 2 of 10 that did, and only from 450 °C. Of 28 that gave an oxide, another nitride or nothing, it wrongly grew the conductor in 11 (4 with that crowding), and nothing in 14. With O₂ or O₃ as the only co-reactant, all 12 processes of Co, Cu, Ni and W really gave oxides, but it gave the metal in 7. It was off by a mean 122 K (23% of the absolute temperature; +89 K with its sign) in 11 lowest reported temperatures of growth, most of all on the nitrides, against 79 K for guessing their median. In 11 temperatures of decomposition, many only bounds and none on Cu or Ni, it was off by 264 K (51%; +264 K), or 135 K (26%; +84 K) with graphite, against 66 K. Those figures count as 650 °C the 2 that didn't grow below that, and the 7 that didn't decompose (1 with graphite).", "Against the tabulated enthalpies of 26 whole reactions of 12 precursors (halides, carbonyls and RuO₄), for each molecule of precursor, the mean absolute error was 1.57 eV (47% of the mean size) in rev-vdW-DF2, 1.59 (47%) in r²SCAN+rVV10, 1.94 (57%) in optB88-vdW and 1.76 (52%) in RPBE. Every one was too far uphill in every method, so the methods' spread doesn't show this error. VASP repeated three of them in all but RPBE, and was a further 0.05 to 0.36 eV uphill (2% to 13% of the error). In rev-vdW-DF2, 93 differences between them of over 0.3 eV (5.1 on average) were 15% off, and 95% had the right sign. So rev-vdW-DF2 missed our pass mark (0.5 eV and 15%). For 3 that burn two precursors' ligands, the mean absolute error was 5.53 eV (8.9% of the mean size) in rev-vdW-DF2, 4.46 (7.1%) in r²SCAN+rVV10, 5.67 (9.1%) in optB88-vdW and 4.88 (7.8%) in RPBE. So rev-vdW-DF2 missed our pass mark (the same).", "Against 15 barriers of small molecules on Ru, Rh, Ir and NiAl, derived from measurements (three are those of functionals that match molecular beams, one of them RPBE), the mean absolute error was 0.41 eV (46% of the mean size) in rev-vdW-DF2, 0.50 (55%) in r²SCAN+rVV10, 0.35 (39%) in optB88-vdW and 0.16 (18%) in RPBE. On average rev-vdW-DF2 put the 7 from the gas 0.56 eV (77%) too low, the 5 splittings on the surface 0.29 eV (31%) too low and the 3 recombinations 0.28 eV (22%) too high. In rev-vdW-DF2, 29 differences between them of over 0.2 eV (0.87 on average) were 58% off, and 86% had the right sign. So rev-vdW-DF2 missed our pass mark (0.2 eV and 25%, with differences under 50% off and 85% right in sign). RPBE met it. Trends between faces are barely tested. No measured case had a halogen, a precursor or a large ligand, or was on Mo or a silicide.", "Against 9 binding energies of H, O and small molecules on Ru, Rh and Ir, derived from measurements, the mean absolute error was 0.33 eV (29% of the mean size) in rev-vdW-DF2, 0.49 (43%) in r²SCAN+rVV10, 0.33 (29%) in optB88-vdW and 0.29 (25%) in RPBE. In rev-vdW-DF2, all of them were too strong. RPBE's error is mostly that of NH₃ and two alkanes, which it binds too weakly or not at all. In rev-vdW-DF2, 7 differences between them of over 0.2 eV (0.61 on average) were 25% off, and 100% had the right sign. So rev-vdW-DF2 missed our pass mark (0.2 eV and 25%, with differences under 50% off and 85% right in sign). Trends between faces are barely tested. No measured case had a halogen, a precursor or a large ligand, or was on Mo or a compound."], "this_network": {"fragments": 48, "steps": {"with a saddle": 59, "with no saddle on their lowest proposed path": 4, "with an estimated top": 4, "dropped, since a fragment of theirs falls apart by itself": 2}, "layers": 8}, "how_steps_are_given": "Each functional's list is the reaction energy and the barrier (electronic, in eV), and log10 of the rate constant per second at 200, 300 and 400 °C. All are for the bare face, and count from reactants that lie apart, so crowding changes them. A rate is the constant times each reactant's coverage, and a landing's is for one site at its dose's pressure. The bonds and the prefactor are rev-vdW-DF2's, and the prefactor goes with the electronic barrier at 300 °C. The lists of fastest steps rank only scissions, chosen transfers and desorption, and not additions or most other reverse steps, which may be faster.", "cycle": {"simulation": "rev-vdW-DF2's at 425 °C", "outcome": "self-limited growth, off the film's composition", "its last cycle's balance for each Mo atom, to two figures, without traces but with side reactions, which an endless supply of gas can make huge": "1.1 MoBr4(g) + 0.22 SiCl4(g) + 1.6 H2(g) → 0.2 Mo3Si(s) + 0.39 Mo(s) + 0.071 MoBr3(g) + 0.81 Br2(g) + 2.4 HBr(g) + 0.9 HCl(g)", "doubt": "For its gases to leave at 425 °C, the model's crowding has to weaken their binding: Br2's by at least 2.1 eV. On a real face they may stay, or react in another way.", "route": "One closed route along that cycle's net flows, for one unit of Mo3Si. Others run beside it, so its net reaction needn't be the balance.", "net": {"reaction": "3 MoBr4(g) + SiCl4(g) + 8 H2(g) → Mo3Si(s) + 12 HBr(g) + 4 HCl(g)", "electronic energy, and free energy at 200, 300 and 400 °C with each gas at 1 bar, in eV": {"rev-vdW-DF2": [4.18, 1.46, 0.91, 0.39], "r²SCAN+rVV10": [5.45, 2.73, 2.18, 1.66], "optB88-vdW": [5.57, 2.85, 2.3, 1.78], "RPBE": [4.63, 1.91, 1.37, 0.85]}, "agreement": "The functionals agree on the sign at 300 °C, where they differ by up to 1.39 eV, or 82% of its mean size.", "by_other_methods": {"about": "Enthalpy at 298 K, partly from measurement. The gases and the solid's free atoms are in each method, in Gaussians, with rev-vdW-DF2's vibrations. The atoms condense by their elements' measured enthalpies of sublimation (CRC Handbook, 2000), and a compound forms from its elements in rev-vdW-DF2. It has no spin–orbit coupling, whose lowering of a heavy atom would put deposition further downhill. No rate or simulation uses it. Against the tabulated enthalpies of 12 reductions of gaseous halides and oxides by H₂, the mean absolute error was 0.46 eV (20% of the mean size) in ωB97M-V, 0.55 (23%) in ωB97M(2) and 0.35 (15%) in CCSD(T). So ωB97M-V missed our pass mark (0.5 eV and 15%). On the 26 reactions by which the slabs' methods were checked, the mean absolute error was 0.72 eV (21% of the mean size) in ωB97M-V, 0.85 (25%) in ωB97M(2) and 0.32 (9.4%) in CCSD(T). On the 3 that burn ligands, the mean absolute error was 1.68 eV (2.7% of the mean size) in ωB97M-V, 1.68 (2.7%) in ωB97M(2) and 0.32 (2.1%) in CCSD(T) (on the 1 that gave a value). No scored case had Rh or Ir.", "enthalpy_at_25_°C_eV": {"CCSD(T)": 1.11, "ωB97M-V": 0.82, "ωB97M(2)": 2.14}}}, "doses": [{"dose": "MoBr4", "sum": "3 MoBr4(g) + 3 MoBr2* → 6 MoBr3*", "steps": [{"step": "MoBr4(g) → MoBr4*", "times": "3", "rev-vdW-DF2": [-3.17, 0.0, 3.6, 3.6, 3.5], "r²SCAN+rVV10": [-3.04, 0.0, 3.6, 3.6, 3.5], "optB88-vdW": [-3.13, 0.0, 3.6, 3.6, 3.5], "RPBE": [-1.44, 0.0, 3.6, 3.6, 3.5]}, {"step": "MoBr4* → MoBr3* + Br*, with no saddle by assumption", "times": "3", "note": "Many starts of MoBr4* fell apart as they relaxed on the learned potential PET-MAD, so the simulation lets it split and rejoin with no saddle, beside any path that has one. DFT didn't test that.", "reaction_energy_eV": {"rev-vdW-DF2": -2.21, "r²SCAN+rVV10": -2.31, "optB88-vdW": -2.1, "RPBE": -1.96}}, {"step": "MoBr2* + Br* → MoBr3*", "times": "3", "rev-vdW-DF2": [0.35, 0.81, 3.9, 5.4, 6.5], "r²SCAN+rVV10": [0.41, 0.87, 3.4, 5.0, 6.1], "optB88-vdW": [0.33, 0.82, 3.9, 5.4, 6.5], "RPBE": [0.2, 0.7, 5.2, 6.4, 7.4], "bonds_at_the_saddle": "Mo–Br 4.01 Å", "log10_prefactor": 12.6}]}, {"dose": "SiCl4", "sum": "3 Mo(s) + SiCl4(g) → Mo3Si(s) + 4 Cl*", "steps": [{"step": "SiCl4(g) → SiCl4*", "rev-vdW-DF2": [-0.4, 0.0, 4.8, 4.8, 4.7], "r²SCAN+rVV10": [-0.43, 0.0, 4.8, 4.8, 4.7], "optB88-vdW": [-0.51, 0.0, 4.8, 4.8, 4.7], "RPBE": [0.22, 0.22, -0.9, -0.2, 0.3]}, {"step": "SiCl4* → SiCl3* + Cl*", "rev-vdW-DF2": [-1.62, 0.53, 6.7, 7.7, 8.4], "r²SCAN+rVV10": [-1.55, 0.66, 5.3, 6.6, 7.4], "optB88-vdW": [-1.54, 0.58, 6.2, 7.2, 8.0], "RPBE": [-0.87, 0.86, 3.2, 4.8, 5.9], "bonds_at_the_saddle": "Si–Cl 2.23 Å", "log10_prefactor": 12.3}, {"step": "SiCl3* → SiCl2* + Cl*", "rev-vdW-DF2": [-0.82, 0.31, 9.6, 10.2, 10.6], "r²SCAN+rVV10": [-0.86, 0.33, 9.4, 10.0, 10.5], "optB88-vdW": [-0.83, 0.32, 9.5, 10.1, 10.5], "RPBE": [-0.8, 0.19, 10.9, 11.2, 11.5], "bonds_at_the_saddle": "Si–Cl 2.43 Å", "log10_prefactor": 12.9}, {"step": "SiCl2* → SiCl* + Cl*", "rev-vdW-DF2": [-0.33, 0.77, 4.4, 5.8, 6.8], "r²SCAN+rVV10": [-0.36, 0.87, 3.3, 4.9, 6.1], "optB88-vdW": [-0.3, 0.8, 4.1, 5.6, 6.6], "RPBE": [-0.22, 0.88, 3.2, 4.8, 6.0], "bonds_at_the_saddle": "Si–Cl 3.04 Å", "log10_prefactor": 12.6}, {"step": "SiCl* → Cl* + Si*", "rev-vdW-DF2": [-0.14, 0.93, 2.8, 4.6, 5.8], "r²SCAN+rVV10": [-0.13, 1.09, 1.2, 3.2, 4.6], "optB88-vdW": [-0.09, 0.94, 2.7, 4.5, 5.7], "RPBE": [0.01, 0.93, 2.9, 4.6, 5.8], "bonds_at_the_saddle": "Si–Cl 2.17 Å", "log10_prefactor": 12.8}, {"step": "3 Mo(s) + Si* → Mo3Si(s)", "reaction_energy_eV": {"rev-vdW-DF2": -1.43, "r²SCAN+rVV10": -1.61, "optB88-vdW": -1.33, "RPBE": -1.43}}]}, {"dose": "H2", "sum": "6 MoBr3* + 8 H2(g) + 4 Cl* → 3 Mo(s) + 3 MoBr2* + 12 HBr(g) + 4 HCl(g)", "steps": [{"step": "MoBr3* → MoBr2* + Br*", "times": "6", "rev-vdW-DF2": [-0.35, 0.46, 7.3, 8.1, 8.7], "r²SCAN+rVV10": [-0.41, 0.45, 7.4, 8.2, 8.8], "optB88-vdW": [-0.33, 0.49, 7.0, 7.9, 8.6], "RPBE": [-0.2, 0.5, 6.9, 7.8, 8.5], "bonds_at_the_saddle": "Mo–Br 4.01 Å", "log10_prefactor": 12.2}, {"step": "MoBr2* → MoBr* + Br*", "times": "3", "rev-vdW-DF2": [0.49, 1.37, -1.7, 0.8, 2.6], "r²SCAN+rVV10": [0.52, 1.46, -2.7, 0.0, 1.9], "optB88-vdW": [0.46, 1.36, -1.6, 0.9, 2.7], "RPBE": [0.39, 1.13, 0.9, 3.0, 4.5], "bonds_at_the_saddle": "Mo–Br 3.88 Å", "log10_prefactor": 12.9}, {"step": "H2(g) → H2*", "times": "8", "rev-vdW-DF2": [-0.06, 0.0, 5.8, 5.7, 5.7], "r²SCAN+rVV10": [-0.05, 0.0, 5.8, 5.7, 5.7], "optB88-vdW": [-0.07, 0.0, 5.8, 5.7, 5.7], "RPBE": [0.01, 0.01, 5.8, 5.7, 5.7]}, {"step": "MoBr* → Mo* + Br*", "times": "3", "rev-vdW-DF2": [0.52, 1.34, -1.3, 1.1, 2.9], "r²SCAN+rVV10": [0.58, 1.43, -2.3, 0.3, 2.2], "optB88-vdW": [0.5, 1.32, -1.1, 1.3, 3.1], "RPBE": [0.45, 1.15, 0.7, 2.8, 4.3], "bonds_at_the_saddle": "Mo–Br 3.49 Å", "log10_prefactor": 12.9}, {"step": "H2* → 2 H*", "times": "8", "note": "Its top is the highest of several saddles.", "rev-vdW-DF2": [-1.01, 0.17, 9.3, 9.6, 9.8], "r²SCAN+rVV10": [-1.17, 0.12, 9.8, 10.1, 10.2], "optB88-vdW": [-0.96, 0.18, 9.2, 9.5, 9.8], "RPBE": [-0.86, 0.25, 8.5, 8.9, 9.2], "bonds_at_the_saddle": "H–H 0.76 Å", "log10_prefactor": 11.1}, {"step": "Br* + H* → HBr*", "times": "12", "note": "Its lowest proposed path had no saddle. Any further barrier is the height of a pose on that path over the lowest one.", "rev-vdW-DF2": [2.02, 2.02, -7.0, -3.2, -0.5], "r²SCAN+rVV10": [2.17, 2.17, -8.5, -4.5, -1.6], "optB88-vdW": [2.01, 2.01, -6.9, -3.1, -0.4], "RPBE": [1.81, 1.81, -4.7, -1.3, 1.1], "log10_prefactor": 14.6}, {"step": "HBr* → HBr(g)", "times": "12", "rev-vdW-DF2": [0.31, 0.31, 11.2, 11.7, 12.1], "r²SCAN+rVV10": [0.31, 0.31, 11.2, 11.7, 12.1], "optB88-vdW": [0.34, 0.34, 10.8, 11.4, 11.8], "RPBE": [-0.08, 0.0, 13.0, 13.1, 13.1], "log10_prefactor": 14.4}, {"step": "Cl* + H* → HCl*", "times": "4", "rev-vdW-DF2": [1.91, 1.99, -6.9, -3.3, -0.7], "r²SCAN+rVV10": [2.05, 2.12, -8.4, -4.5, -1.8], "optB88-vdW": [1.91, 2.0, -7.1, -3.5, -0.9], "RPBE": [1.59, 1.82, -5.1, -1.8, 0.5], "bonds_at_the_saddle": "Cl–H 1.41 Å", "log10_prefactor": 14.2}, {"step": "HCl* → HCl(g)", "times": "4", "rev-vdW-DF2": [0.24, 0.24, 11.7, 12.0, 12.2], "r²SCAN+rVV10": [0.24, 0.24, 11.7, 12.0, 12.2], "optB88-vdW": [0.28, 0.28, 11.3, 11.7, 11.9], "RPBE": [-0.02, 0.0, 13.0, 13.1, 13.1], "log10_prefactor": 14.1}, {"step": "Mo* → Mo(s)", "times": "3", "reaction_energy_eV": {"rev-vdW-DF2": -1.62, "r²SCAN+rVV10": -1.6, "optB88-vdW": -1.6, "RPBE": -1.41}}]}]}, "competing_reactions": {"fastest_steps_of_each_reactant_and_ligand": {"MoBr4*": [{"step": "MoBr4* + Si* → MoBr3* + SiBr*", "note": "Its top isn't a converged saddle, but is held where a learned potential's was.", "rev-vdW-DF2": [-1.95, 0.0, 13.0, 13.1, 13.1], "r²SCAN+rVV10": [-2.05, 0.0, 13.0, 13.1, 13.1], "optB88-vdW": [-1.9, 0.0, 13.0, 13.1, 13.1], "RPBE": [-1.86, 0.0, 13.0, 13.1, 13.1], "log10_prefactor": 13.1}, {"step": "MoBr4* → MoBr3* + Br*, with no saddle by assumption", "values": "as above"}, {"step": "MoBr4* → MoBr3* + Br*", "note": "Its lowest proposed path had no saddle. Any further barrier is the height of a pose on that path over the lowest one.", "rev-vdW-DF2": [-2.21, 0.36, 9.0, 9.8, 10.3], "r²SCAN+rVV10": [-2.31, 0.28, 9.9, 10.5, 10.9], "optB88-vdW": [-2.1, 0.41, 8.5, 9.3, 9.9], "RPBE": [-1.96, 0.69, 5.6, 6.9, 7.9], "log10_prefactor": 12.9}, {"step": "MoBr4* → MoBr4(g)", "rev-vdW-DF2": [3.17, 3.17, -14.7, -9.0, -5.0], "r²SCAN+rVV10": [3.04, 3.04, -13.2, -7.8, -4.0], "optB88-vdW": [3.13, 3.13, -14.2, -8.6, -4.7], "RPBE": [1.44, 1.44, 3.8, 6.2, 7.9], "log10_prefactor": 18.9}], "SiCl4*": [{"step": "SiCl4* → SiCl4(g)", "rev-vdW-DF2": [0.4, 0.4, 12.0, 12.6, 12.9], "r²SCAN+rVV10": [0.43, 0.43, 11.8, 12.3, 12.7], "optB88-vdW": [0.51, 0.51, 10.8, 11.6, 12.1], "RPBE": [-0.22, 0.0, 13.0, 13.1, 13.1], "log10_prefactor": 16.1}, {"step": "SiCl4* → SiCl3* + Cl*", "values": "as above"}], "H2*": [{"step": "H2* → H2(g)", "rev-vdW-DF2": [0.06, 0.06, 11.4, 11.4, 11.3], "r²SCAN+rVV10": [0.05, 0.05, 11.5, 11.4, 11.4], "optB88-vdW": [0.07, 0.07, 11.3, 11.2, 11.2], "RPBE": [-0.01, 0.0, 12.2, 12.0, 11.8], "log10_prefactor": 11.9}, {"step": "H2* → 2 H*", "values": "as above"}, {"step": "H2* + Br* → HBr* + H*", "note": "Its top is the highest of several saddles.", "rev-vdW-DF2": [1.01, 1.52, -5.8, -3.2, -1.4], "r²SCAN+rVV10": [1.0, 1.53, -6.0, -3.3, -1.5], "optB88-vdW": [1.05, 1.55, -6.2, -3.5, -1.6], "RPBE": [0.95, 1.47, -5.3, -2.8, -1.0], "bonds_at_the_saddle": "H–H 1.15 Å, H–Br 1.57 Å", "log10_prefactor": 10.1}]}, "the_precursor_alone": {"about": "One dose and purge of the precursor on the clean face at 400 °C, in rev-vdW-DF2's simulation.", "gases_given_off_less_taken_up_per_nm2": {"MoBr4(g)": -3.5, "MoBr3(g)": 0.56, "SiBr2(g)": 0.36, "Br2(g)": 0.0088}, "left_on_each_nm2": {"MoBr3*": 3.0, "SiBr2*": 1.3, "Br*": 0.079}, "doubt": "For its gases to leave at 400 °C, the model's crowding has to weaken their binding: MoBr3's by at least 2.6 eV. On a real face they may stay, or react in another way.", "one_of_its_routes": "3/8 Mo5Si3(s) + MoBr4(g) → 5/8 Mo3Si(s) + MoBr3* + 1/2 SiBr2*", "steps": [{"step": "MoBr4(g) → MoBr4*", "values": "as above"}, {"step": "MoBr4* → MoBr3* + Br*, with no saddle by assumption", "values": "as above"}, {"step": "3/4 Mo5Si3(s) → 5/4 Mo3Si(s) + Si*", "times": "1/2", "reaction_energy_eV": {"rev-vdW-DF2": 0.93, "r²SCAN+rVV10": 1.01, "optB88-vdW": 0.9, "RPBE": 0.94}}, {"step": "Br* + Si* → SiBr*", "times": "1/2", "rev-vdW-DF2": [0.26, 1.01, 2.1, 3.9, 5.3], "r²SCAN+rVV10": [0.26, 1.18, 0.2, 2.4, 4.0], "optB88-vdW": [0.2, 0.95, 2.7, 4.5, 5.7], "RPBE": [0.1, 1.1, 1.1, 3.1, 4.6], "bonds_at_the_saddle": "Si–Br 2.64 Å", "log10_prefactor": 12.8}, {"step": "SiBr* + Br* → SiBr2*", "times": "1/2", "rev-vdW-DF2": [0.48, 1.05, 1.7, 3.6, 5.0], "r²SCAN+rVV10": [0.52, 1.16, 0.5, 2.6, 4.1], "optB88-vdW": [0.44, 1.04, 1.8, 3.7, 5.1], "RPBE": [0.39, 1.02, 2.0, 3.9, 5.2], "bonds_at_the_saddle": "Br–Si 2.74 Å", "log10_prefactor": 12.9}]}, "by_thermodynamics": {"about": "Each reactant's most favourable overall reaction by itself or with the film, whatever its rate, among the calculated solids and this network's gases, by rev-vdW-DF2's free energy at 300 °C.", "MoBr4": {"reaction": "Mo5Si3(s) + MoBr4(g) → 2 Mo3Si(s) + SiBr4(g)", "electronic energy, and free energy at 200, 300 and 400 °C with each gas at 1 bar, in eV": {"rev-vdW-DF2": [-1.4, -1.19, -1.15, -1.11], "r²SCAN+rVV10": [-1.17, -0.96, -0.91, -0.87], "optB88-vdW": [-1.31, -1.1, -1.06, -1.01], "RPBE": [-1.0, -0.79, -0.75, -0.7]}, "agreement": "The functionals agree on the sign at 300 °C, where they differ by up to 0.40 eV, or 41% of its mean size."}, "SiCl4": "none", "H2": "none"}, "decomposition_in_the_gas": {"method": "Single points in Gaussian bases in our DFT code, on PBE0-D3(BJ) structures, for the single steps that a search with the learned potential OrbMol-v2 found likeliest. Saddles have transition-state theory's rates, and bonds that break without one a ceiling, from rejoining at every collision. The rates are for 10 Pa of the vapour in 100 Pa of N2, and are forward ones alone, so less is lost where the products rejoin. Surfaces, chains and routes of several steps aren't counted, and can be far faster. Against 5 measured rates of silanes' and aluminium alkyls' eliminations at high pressure, the rates were off by a mean factor of 18.1 in ωB97M-V, 19.8 in PBE0-D3(BJ) and 86.0 in r²SCAN-D4. As free-energy barriers, in ωB97M-V, 8 differences between them of over 0.2 eV (0.68 on average) were 29% off, and 100% had the right sign. So ωB97M-V missed our pass mark (tenfold, with differences under 50% off and 85% right in sign). No transition metal's rate was checked, nor the slowing at low pressure. These rates aren't in the simulation.", "MoBr4": {"fastest_at_400_°C": "MoBr4 → MoBr3 + Br", "log10 of a ceiling on the calculated channels' forward rate per second at 200, 300 and 400 °C": {"ωB97M-V": [-12.1, -7.7, -4.7], "PBE0-D3(BJ)": [-14.4, -9.6, -6.3], "r²SCAN-D4": [-16.7, -11.4, -7.8], "ωB97M(2)": [-14.8, -9.8, -6.5], "CCSD(T)": [-13.7, -9.0, -5.8]}}, "SiCl4": {"fastest_at_400_°C": "SiCl4 → SiCl3 + Cl", "log10 of a ceiling on the calculated channels' forward rate per second at 200, 300 and 400 °C": {"ωB97M-V": [-33.7, -25.2, -19.3], "PBE0-D3(BJ)": [-31.8, -23.6, -18.0], "r²SCAN-D4": [-31.6, -23.5, -17.9], "ωB97M(2)": [-33.3, -24.9, -19.1], "CCSD(T)": [-32.7, -24.4, -18.6]}}, "H2": {"fastest_at_400_°C": "H2 → 2 H", "log10 of a ceiling on the calculated channels' forward rate per second at 200, 300 and 400 °C": {"ωB97M-V": [-39.8, -31.6, -25.8], "PBE0-D3(BJ)": [-38.0, -30.1, -24.5], "r²SCAN-D4": [-39.4, -31.3, -25.6], "ωB97M(2)": [-39.8, -31.6, -25.8], "CCSD(T)": [-40.2, -31.9, -26.1]}}}}, "simulated_growth": {"about": "Simulated every 25 °C. Growth is the metal's atoms a nm² in the last cycle, and counts from 0.15. It's unlimited, as in chemical vapour deposition, if it's over 30 or if a dose of the precursor by itself still deposits over a quarter as much after 200 to 1,900 s of it, on the shared steps, which lack any traps or routes that this cycle's add. That deposit may then still be changing, by tenfold or more. What one reactant deposits otherwise is named at about that share, and etching is a net loss of the metal. Such rates assume an endless supply of gas. Self-limited growth needn't be saturated, since the cycle may clear the residues that stop a reactant by itself. A window is where growth is self-limited, the metal's share of the deposit is within 9 at.% of the film's, the precursor doesn't go on depositing with its residues, and no foreign solid is named. One is named only if it's favoured at the end of every dose (in unlimited growth, of the precursor's), among the elements and the incomplete set of compounds, nearly all binary, that were calculated. The face also has to hold over one atom a nm² of each of its foreign elements, even if only in whole ligands, so a solid may be favoured within a window too. Of several, the one that gains most for each of its atoms is named, though another may be more stable. All four functionals put every checked deposition from a halide, a carbonyl or RuO4 too far uphill, by about half of its enthalpy's mean size, so a lack of growth, or etching, may be false even where they agree.", "doubt": "Any metal from the precursor by itself grows at this compound face's rates, though it would soon cover the face, so such growth may be false. MoBr3 leaves as fast as its vapour pressure in the model allows at 350 to 400 °C in rev-vdW-DF2; 400 to 425 °C in r²SCAN+rVV10; 375 to 400 °C in optB88-vdW. That rate is an upper bound, and the pressure can be several powers of ten off, so any etching, onset or end of growth there is unsure.", "rev-vdW-DF2": {"outcomes": {"50 to 150 °C": "no growth of Mo5Si3, with solid MoBr2 favoured", "175 to 400 °C": "no growth of Mo5Si3", "425 to 575 °C": "self-limited growth, off the film's composition", "600 to 650 °C": "unlimited growth, off the film's composition"}, "°C": [100, 150, 200, 250, 300, 350, 400], "Mo in a cycle": [0, 0, 0, 0, 0, 0, 0.13], "Si in a cycle": [0, 0, 0, 0, 0.0066, 0.029, 0.05], "Mo from the precursor alone": [0, 0, 0, 0, 0, 0, 0], "at_400_°C_where_the_cycles_give_no_growth": {"left_on_each_nm2": {"Cl*": 2.2, "MoBr3*": 1.9, "MoBr2*": 0.97, "Br*": 0.15}, "most_limiting_step": "Br* + H* → HBr*, in the dose and purge of H2. Its barrier on the bare face is 2.02 eV. Made ten times faster both ways, it raises the growth a few cycles later from 0.13 to 1.6, the most of 11 tried that pile up no residue. Over the last 20 of 200 more cycles the mean growth is 1.6 with that haste, and 0.13 without."}}, "r²SCAN+rVV10": {"outcomes": {"50 to 175 °C": "no growth of Mo5Si3, with solid MoBr2 favoured", "200 to 425 °C": "no growth of Mo5Si3", "450 to 625 °C": "self-limited growth, off the film's composition", "650 °C": "unlimited growth, off the film's composition"}, "°C": [100, 150, 200, 250, 300, 350, 400], "Mo in a cycle": [0, 0, 0, 0, 0, 0, 0.018], "Si in a cycle": [0, 0, 0, 0, 0, 0.0097, 0.06], "Mo from the precursor alone": [0, 0, 0, 0, 0, 0, 0], "at_400_°C_where_the_cycles_give_no_growth": {"left_on_each_nm2": {"Cl*": 2.8, "MoBr3*": 2.5, "MoBr2*": 0.42}, "most_limiting_step": "Br* + H* → HBr*, in the dose and purge of H2. Its barrier on the bare face is 2.17 eV. Made ten times faster both ways, it raises the growth a few cycles later from 0.018 to 0.41, the most of 8 tried that pile up no residue. Over the last 20 of 200 more cycles the mean growth is 0.41 with that haste, and 0.022 without."}}, "optB88-vdW": {"outcomes": {"50 to 125 °C": "no growth of Mo5Si3, with solid MoBr2 favoured", "150 to 375 °C": "no growth of Mo5Si3", "400 to 575 °C": "self-limited growth, off the film's composition", "600 to 650 °C": "unlimited growth, off the film's composition"}, "°C": [100, 150, 200, 250, 300, 350, 400], "Mo in a cycle": [0, 0, 0, 0, 0, 0.014, 0.32], "Si in a cycle": [0, 0, 0, 0, 0, 0.01, 0.11], "Mo from the precursor alone": [0, 0, 0, 0, 0, 0, 0], "at_375_°C_where_the_cycles_give_no_growth": {"left_on_each_nm2": {"Cl*": 2.8, "MoBr3*": 2.7, "MoBr2*": 0.27}, "most_limiting_step": "Br* + H* → HBr*, in the dose and purge of H2. Its barrier on the bare face is 2.01 eV. Made ten times faster both ways, it raises the growth a few cycles later from 0.044 to 0.5, the most of 8 tried that pile up no residue. Over the last 20 of 200 more cycles the mean growth is 0.5 with that haste, and 0.044 without."}}, "RPBE": {"outcomes": {"50 to 275 °C": "no growth of Mo5Si3", "300 to 400 °C": "self-limited growth, off the film's composition", "425 °C": "no growth of Mo5Si3", "450 to 525 °C": "etching", "550 to 650 °C": "etching; a dose converts or removes nearly all of the main solid within reach, so the amounts may depend on that assumed depth"}, "°C": [100, 150, 200, 250, 300, 350, 400], "Mo in a cycle": [0, 0, 0, 0, 0.32, 0.5, 0.3], "Si in a cycle": [0, 0, 0, 0, 0, 0, 0], "Mo from the precursor alone": [0, 0, 0, 0, 0, 0.0055, 0], "at_275_°C_where_the_cycles_give_no_growth": {"left_on_each_nm2": {"MoBr3*": 2.5, "MoBr2*": 0.34, "Br*": 0.14}, "most_limiting_step": "Br* + H* → HBr*, in the dose and purge of H2. Its barrier on the bare face is 1.81 eV. Made ten times faster both ways, it raises the growth a few cycles later from 0.017 to 0.14, the most of 8 tried that pile up no residue. Over the last 20 of 200 more cycles the mean growth is 0.14 with that haste, and 0.017 without."}}, "rev-vdW-DF2, if every adsorbate crowds every other": {"50 to 125 °C": "no growth of Mo5Si3, with solid MoBr2 favoured", "150 to 450 °C": "no growth of Mo5Si3", "475 to 575 °C": "self-limited growth, off the film's composition", "600 to 650 °C": "unlimited growth, off the film's composition"}, "rev-vdW-DF2, if a metal atom can join or leave the film with one halogen, as at a kink": {"50 to 150 °C": "no growth of Mo5Si3, with solid MoBr2 favoured", "175 to 275 °C": "no growth of Mo5Si3", "300 to 450 °C": "self-limited growth, off the film's composition", "475 to 650 °C": "unlimited growth, off the film's composition"}}, "one_simulated_cycle": {"about": "Cycle 90 of rev-vdW-DF2's simulation at 425 °C, on each nm². Only the largest amounts are given.", "doses": [{"dose": "MoBr4", "gases_given_off_less_taken_up": {"MoBr4(g)": -1.9, "Br2(g)": 1.4, "MoBr3(g)": 0.12, "SiBr2(g)": 0.022, "SiBr4(g)": 0.0099, "Br(g)": 0.0077}, "left_after_its_purge": {"MoBr3*": 3.0, "Cl*": 1.5}, "change_in_solids": {"Mo(s)": 0.098, "Mo3Si(s)": -0.034}}, {"dose": "SiCl4", "gases_given_off_less_taken_up": {"SiCl4(g)": -0.39, "MoBr4(g)": 0.0051}, "left_after_its_purge": {"Cl*": 3.1, "MoBr3*": 3.0}, "change_in_solids": {"Mo(s)": -1.2, "Mo3Si(s)": 0.39}}, {"dose": "H2", "gases_given_off_less_taken_up": {"HBr(g)": 4.1, "H2(g)": -2.8, "HCl(g)": 1.6}, "left_after_its_purge": {"Br*": 1.8, "Cl*": 1.5, "MoBr2*": 0.73, "MoBr3*": 0.52}, "change_in_solids": {"Mo(s)": 1.7}}]}, "simulated_window_up_to_400_°C": {"rev-vdW-DF2": "none", "r²SCAN+rVV10": "none", "optB88-vdW": "none", "RPBE": "none", "agreement": "No functional has one.", "rev-vdW-DF2, if every adsorbate crowds every other": "none", "rev-vdW-DF2, if a metal atom can join or leave the film with one halogen, as at a kink": "none", "self-limited growth, without the window's other conditions": {"rev-vdW-DF2": "none", "r²SCAN+rVV10": "none", "optB88-vdW": "400 °C", "RPBE": "300 to 400 °C"}}}